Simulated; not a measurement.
{"formula": "BaSm2CoO5", "space_group": "Immm", "property": "surface energy and band edges", "of": {"face": "(0 1 3)", "terminations": ["CoO, with O at 0.65 Å beneath it as cut", "O, with O at 0.37 Å and Sm at 0.62 Å beneath it as cut"]}, "method": {"name": "r²SCAN+U (U = 2.3 eV on Co) on a slab, with HSE06 for the band edges that are marked so", "program": "our DFT code", "known_error": "Magnets with a gap are untested, and on ten faces of other crystals ionisation energies were on average 0.8 eV too low in r²SCAN and 0.4 eV off in HSE06, and up to 1.7 and 1.1 too low. No slab in those tests had a U."}, "notes": ["The slab was started in the crystal's magnetic order, and no other was tried at the face.", "The moments are sizes, for each element's outermost atoms, however deep those lie. Each is within a sphere whose radius is about 0.4 of its atom's shortest bond, so a change in that bond at the face changes the value by that alone.", "The cut breaks 12.4 Ba–O (2.94 to 2.98 Å), 7.5 Sm–O (2.32 to 2.38 Å) and 5.0 Co–O (2.24 Å) bonds per nm², for the two new faces together.", "The slab's two sides differ, so its energy and stress are their means, and any pair of numbers is in the order of the terminations.", "In the slab's middle, the orbitals that have a U started from the crystal's own filling. Near its faces they went on from a thinner slab's, which had started from that too. The free atoms were slightly shaken. The outer ions' other fillings weren't searched, and one may lie lower.", "The band edges leave out the 4f levels of Sm, which may really lie in the gap and set the ionisation energy or the affinity.", "The slab is bare and stoichiometric. A learned potential (PET-OMat) chose its cut and starting positions, from which r²SCAN+U relaxed it, with its middle held. A reconstruction may have been missed.", "The remaining notes are on the crystal's structure and ground state.", "Sm is calculated as trivalent, with its 4f electrons held in the core, so their moment and levels are left out. Its PAW file is pslibrary's, regenerated with an added f projector that was set by agreement with VASP.", "Sm's empty 4f level may really lie below the conduction band, and narrow the gap.", "In our tests on oxides, the gap in r²SCAN with a U missed measured ones by 0.5 eV on average, and was about as often too wide as too narrow.", "r²SCAN+U can choose the wrong magnetic order, or give one to a crystal that really has none."], "caution": "Some of these results are doubtful; see the notes after them.", "structure": {"cell": {"a": 3.79, "b": 5.889, "c": 11.718}, "sites": [["Ba", "2a", 0, 0, 0], ["Sm", "4j", 0.5, 0, 0.2969], ["Co", "2c", 0.5, 0.5, 0], ["O", "2d", 0.5, 0, 0.5], ["O", "8l", 0, 0.2421, 0.3523]], "relaxed_in": "r²SCAN+U (U = 2.3 eV on Co)", "starting_structure": "a measured one from the Crystallography Open Database", "slab": {"atoms": 108, "thickness_A": 19.5, "surface_cell": {"a": 7.58, "b": 10.77, "gamma": 79.9}}}, "values": {"mean_surface_energy_J_per_m2": 0.97, "ionisation_energy_eV": [4.34, 4.03], "electron_affinity_eV": [2.06, 1.75], "ionisation_energy_hse06_eV": [4.77, 4.5], "electron_affinity_hse06_eV": [1.68, 1.41], "mean_tensile_surface_stress_averaged_over_directions_N_per_m": 2.3, "outer_atoms_move_out_from_slab_middle_A": [{"O": -0.05, "Co": -0.06}, {"O": -0.26}], "moment_within_spheres_of_topmost_atoms_μB": [{"Co": 2.44}, {"Co": 2.45}], "their_moment_within_spheres_in_the_crystal_μB": [{"Co": 2.46}, {"Co": 2.46}]}, "ground_state": {"method": "r²SCAN+U", "program": "our DFT code", "energy_above_hull_meV_per_atom": 0, "magnetic_order_without_4f_moments": "antiferromagnetic"}, "notes_on_the_results": {"notes": ["In HSE06 the crystal and the slab may have their open shells in different states, so its band edges are less sure."]}, "run_times": {"this_property": ["The learned potential PET-OMat, first guess at the structure, which DFT may not use (18 atoms): 8 s on 4 vCPUs (AMD EPYC).", "The learned potential PET-OMat, screening and relaxations of candidate slabs, 6 runs: from 13 s (at most 96 atoms) to 10 min (at most 96 atoms, 12 faces) on 16 vCPUs (AMD EPYC), summing to 21 min.", "Our DFT code, r²SCAN+U single point, 11 runs (spin-polarised): from 19 s (18 atoms, 52 k-points) to 4.6 min (162 atoms, 4 k-points, cell with vacuum) on 16 vCPUs (AMD EPYC), summing to 19 min.", "Our DFT code, r²SCAN+U single point, 2 runs (18 atoms, spin-polarised): 22 s (45 k-points) and 27 s (48 k-points) on 4 vCPUs (AMD EPYC).", "Our DFT code, r²SCAN+U relaxation in a fixed cell, 8 runs (spin-polarised): from 30 s (18 atoms, 48 k-points, 5 steps) to 8.9 min (108 atoms, 6 k-points, cell with vacuum, 8 steps) on 16 vCPUs (AMD EPYC), summing to 25 min.", "Our DFT code, r²SCAN+U relaxation in a fixed cell (162 atoms, 3 k-points, spin-polarised, cell with vacuum, 6 steps): 11 min on 32 vCPUs (AMD EPYC).", "Our DFT code, r²SCAN+U single point with band energies, 3 runs (spin-polarised, cell with vacuum): from 2.1 min (54 atoms, 9 k-points, bands at 20 k-points) to 13 min (162 atoms, 4 k-points, bands at 14 k-points) on 16 vCPUs (AMD EPYC), summing to 21 min.", "Our DFT code, r²SCAN+U single point with band energies (18 atoms, 30 k-points, bands at 1 k-point, spin-polarised): 18 s on 4 vCPUs (AMD EPYC).", "Our DFT code, HSE06 single point with band energies (18 atoms, 30 k-points, bands at 2 k-points, spin-polarised): 3.7 min on 16 vCPUs (AMD EPYC).", "Our DFT code, HSE06 single point (72 atoms, 4 k-points, spin-polarised, cell with vacuum): 92 min on 32 vCPUs (AMD EPYC).", "Our DFT code, HSE06 single point (36 atoms, 4 k-points, spin-polarised, cell with vacuum): 29 min on 16 vCPUs (AMD EPYC).", "Our DFT code, HSE06 single point, with its SCF unconverged (108 atoms, 3 k-points, spin-polarised, cell with vacuum): 22 min on 32 vCPUs (AMD EPYC).", "Our DFT code, HSE06 single point, out of memory (108 atoms, 3 k-points, spin-polarised, cell with vacuum): 19 s on 16 vCPUs (AMD EPYC).", "Together these used 98 vCPU-hours.", "These runs were for 3 cuts of its faces together."]}}